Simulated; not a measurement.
{"formula": "Y4Ni2Ga5", "space_group": "P2/m", "property": "electric field gradients and quadrupole couplings", "method": {"name": "r²SCAN", "program": "our DFT code", "known_error": "In our tests on 74 crystals, 83 quadrupole couplings of various elements lay typically 10% from the measured ones, and within 25% four times in five, though small ones can be far off."}, "notes": ["The gradients are for atoms at rest. Vzz is the tensor's principal value of largest size. A coupling is the size of eQVzz/h, for the isotope's tabulated quadrupole moment Q (Stone, IAEA, INDC(NDS)-0833, 2021). A site's number counts its element's sites in the structure's order.", "The gradient at Ni is less sure than the known error says. In our repeats of gradients over 0.3 × 10²¹ V/m² that passed our other checks, our DFT code's and VASP's sizes differed by over a quarter at 17 of 48 sites of Ni and 12 of 44 of Ir, against 4% of all others."], "caution": "Some of these results are doubtful; see the notes after them.", "values": {"sites": {"Y1": {"Vzz_1e21_V_per_m2": -1.92, "asymmetry": 0.96}, "Y2": {"Vzz_1e21_V_per_m2": 2.89, "asymmetry": 0.36}, "Ni": {"Vzz_1e21_V_per_m2": 7.34, "asymmetry": 0.27, "isotope": "61Ni", "quadrupole_coupling_size_MHz": 28.7, "highest_NQR_line_MHz": 14.5}, "Ga1": {"Vzz_1e21_V_per_m2": -8.23, "asymmetry": 0.52, "Vzz_axis": "at 63° to its shortest bond (to Ga)", "isotope": "69Ga", "quadrupole_coupling_size_MHz": 34.0, "highest_NQR_line_MHz": 17.8}, "Ga2": {"Vzz_1e21_V_per_m2": -7.2, "asymmetry": 0.33, "Vzz_axis": "at 23° to its shortest bond (to Ni)", "isotope": "69Ga", "quadrupole_coupling_size_MHz": 29.8, "highest_NQR_line_MHz": 15.1}, "Ga3": {"Vzz_1e21_V_per_m2": -5.58, "asymmetry": 0.46, "Vzz_axis": "at 30° to its shortest bond (to Ni)", "isotope": "69Ga", "quadrupole_coupling_size_MHz": 23.1, "highest_NQR_line_MHz": 11.9}}}, "structure": {"cell": {"a": 6.897, "b": 3.623, "c": 8.912, "beta": 93.99}, "sites": [["Y", "2m", 0.2541, 0, 0.5598], ["Y", "2m", 0.3252, 0, 0.1335], ["Ni", "2n", 0.4344, 0.5, 0.3653], ["Ga", "1b", 0, 0.5, 0], ["Ga", "2n", 0.0629, 0.5, 0.3047], ["Ga", "2n", 0.3124, 0.5, 0.8388]], "relaxed_in": "r²SCAN", "starting_structure": "a guess, made by putting other elements into a known structure and scaling its cell"}, "ground_state": {"method": "r²SCAN", "program": "our DFT code", "energy_above_hull_meV_per_atom": 167, "magnetic_order": "none"}, "notes_on_the_results": {"notes": ["By Löwdin's projections, Ga1's p orbital along the axis of Vzz holds 0.84 electrons, and the two across it 0.66 each on average; Ga2's p orbital along the axis of Vzz holds 0.88 electrons, and the two across it 0.73 each on average; Ga3's p orbital along the axis of Vzz holds 0.86 electrons, and the two across it 0.73 each on average. These counts move charge from anions to cations, so they compare only between sites with like neighbours, and to about 0.03 electron. In our tests an imbalance of under 0.2 electron followed the gradient poorly.", "At Y1, Y2 and Ni, a coarser mesh of k-points may change the gradient by up to a quarter, or by 0.04 × 10²¹ V/m² where it is small.", "Where the asymmetry is near 1, Vzz's sign and axis say little."]}, "run_times": {"this_property": ["Our DFT code, r²SCAN single point with electric field gradients, 2 runs (11 atoms): 10 s (392 k-points) and 31 s (810 k-points) on 16 vCPUs (AMD EPYC).", "Our DFT code, r²SCAN single point (11 atoms, 392 k-points): 17 s on 16 vCPUs (AMD EPYC).", "Together these used 15 vCPU-minutes."]}}